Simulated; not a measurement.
{"material": "amorphous SiO₂/largely crystalline HfO₂ with an oxide layer of 75% Li and 25% Sc", "family": "dipole layers between amorphous silica and largely crystalline hafnia", "design": {"dopant": "Li", "codopant": "Sc", "share": 25}, "added_cations_1e14_per_cm2": {"Li": 5.44, "Sc": 1.81}, "method": "Learned potentials made this structure. NEP89 quenched the two films, and PET-MAD relaxed them, and then, with every mass set to 25 u, melted the middle of the stack at 5000 K, held it at 3200 K for 4.5 ps, cooled it to 1400 K in 9 ps and then to 100 K, and relaxed it. r²SCAN at 500 eV (PAW, Γ point, dipole correction) then relaxed it for up to 12 steps, towards 0.12 eV/Å. Atoms tagged 0 stayed where the potentials put them, and those tagged 2 moved as one body. The undoped stacks' and crystalline oxides' values were calculated beforehand in the DFT code, with the same PAW files. A threshold shift is the vacuum step of a blank, which is the same stack with a layer of HfO₂, less this stack's.", "check_against_measurements": "This method missed its check: for six elements, differences between mean shifts were 0.32 V off, where 0.25 was allowed and predicting no change gives 0.44. That supports a large change's direction, and not its size. The other quantities are unchecked. No measured shift was compared for Li. Measured with Sc alone, in other stacks: −0.05 V for a whole film of its oxide, with fixed charge taken out (Adachi et al., ECS Transactions 11(4), 157, 2007).", "limits": "There is no silicon channel, gate metal or fixed charge, and the layer was put at the interface by hand. The potentials have no explicit long-range electrostatics. PET-MAD's energies favour large dipoles more than r²SCAN's do, so it probably exaggerates differences between layers. The slab's free faces can set its gap. The melt's height is fixed by an assumed volume for each oxide, which the added thickness mostly repeats.", "note": "This is one small glass. Its step scatters from glass to glass by 0.6 to 1.2 V, depending on the layer, so only the mean of many is a prediction. A state's shares are as the DFT code divides it among the atoms, and another division would give other shares.", "zero_of_the_shifts": "The blank only adds HfO₂ to HfO₂, which should shift nothing, yet its vacuum step lies 0.26 ± 0.05 V from that of the stack with no layer, for an unknown cause. So the zero of these shifts is unsure by about that much, and those from the blank were mostly more negative than the measured ones.", "threshold_shift_of_all_cells_V": {"mean": -0.676, "standard_error": 0.066, "cells": 127, "mean_from_the_stack_with_no_layer": -0.414}, "r2SCAN": {"vacuum_step_hafnia_less_silica_eV": 0.624, "slab_gap_eV": 3.609, "highest_filled_state_shares": {"O": 0.95, "Si": 0.0, "Hf": 0.04, "Sc": 0.0, "Li": 0.0}, "lowest_empty_state_shares": {"O": 0.65, "Si": 0.33, "Hf": 0.0, "Sc": 0.0, "Li": 0.01}, "threshold_shift_V": -2.446, "largest_force_left_eV_per_angstrom": 0.119, "dopants": {"Li": {"effective_coordination_number": 3.23, "oxygen_bond_angstrom": 1.958, "share_of_its_oxygens_on_Si": 0.39, "share_of_its_oxygens_on_Hf": 0.72}, "Sc": {"effective_coordination_number": 4.77, "oxygen_bond_angstrom": 2.079, "share_of_its_oxygens_on_Si": 0.6, "share_of_its_oxygens_on_Hf": 0.7}}, "Si_O_Si_bridges": 40, "oxygens_on_one_Si": 16, "O_O_bonds": 0}, "structure_from_the_learned_potentials": {"cell_angstrom": [10.5, 10.5, 28.0], "elements": "O O Si O O O O O O Si Si Si Si O O Si O Si O O O Si Si O O Si O O Si O O O O Si O Si Si O O Si O O O O O O O O Si O O O Si O O O O Si Si Si Si O Si Si O O O O O Si O O Hf O O Hf O Hf Hf O O O Hf Hf O O Hf O Hf O Hf O O O Hf O Hf O O O O O Hf O O O O O O O O O O O O O O O O Hf O O Hf Hf O O O Hf O O Hf Hf O O O Hf O O Hf Hf O Hf Hf Hf Sc Li O Li O Sc Li O Li O O O Li Li", "tags": "11001001010010001110111011101010100111100110100101100101011000010011101021212121212121112222221211111221222211121111211111121122221122221221212211111111111111", "positions_angstrom": [[1.164, 2.563, 10.533], [4.265, 8.596, 10.041], [0.344, 5.976, 6.357], [9.718, 9.804, 5.546], [3.687, 4.311, 10.522], [4.152, 6.838, 8.044], [7.251, 0.693, 5.43], [7.56, 4.821, 11.839], [0.529, 8.757, 7.664], [8.124, 0.925, 10.902], [0.458, 9.596, 9.036], [3.5, 6.407, 6.617], [9.511, 9.32, 16.19], [6.832, 5.11, 6.907], [0.654, 3.058, 8.089], [5.507, 4.121, 6.776], [6.949, 0.328, 9.819], [9.043, 8.615, 11.197], [8.211, 5.513, 9.34], [6.113, 8.684, 8.05], [0.142, 1.75, 12.827], [5.088, 4.366, 9.786], [7.367, 5.961, 10.642], [4.323, 5.068, 6.16], [1.448, 4.198, 12.625], [3.179, 0.708, 13.101], [4.716, 8.054, 14.288], [5.189, 3.599, 8.284], [0.222, 2.06, 9.356], [5.562, 2.706, 5.904], [10.24, 8.084, 12.089], [8.28, 10.356, 7.633], [7.554, 1.997, 12.005], [6.818, 10.139, 8.316], [4.544, 0.043, 5.514], [1.243, 2.655, 12.143], [3.819, 7.214, 13.294], [9.027, 0.446, 16.301], [9.588, 9.056, 9.717], [5.759, 1.071, 6.067], [3.595, 9.379, 7.664], [2.784, 8.138, 12.285], [6.049, 3.215, 10.474], [9.48, 6.137, 7.287], [4.669, 6.143, 12.446], [8.721, 3.647, 7.637], [3.735, 7.748, 5.655], [1.688, 9.18, 10.03], [0.486, 8.895, 6.03], [9.218, 1.754, 9.988], [7.851, 7.462, 11.047], [1.92, 6.02, 6.835], [4.563, 8.34, 8.468], [4.589, 0.68, 13.844], [1.916, 9.595, 5.586], [5.852, 5.79, 10.007], [0.292, 7.362, 5.461], [3.002, 9.094, 10.958], [5.298, 0.503, 15.299], [8.717, 0.44, 6.162], [3.476, 9.358, 6.036], [0.119, 4.393, 5.878], [10.071, 3.192, 6.873], [6.704, 3.393, 11.977], [9.642, 1.796, 6.16], [0.574, 0.648, 8.66], [3.353, 0.007, 11.626], [2.814, 2.224, 12.556], [7.552, 6.936, 14.359], [8.234, 5.179, 7.774], [8.496, 10.079, 11.723], [5.866, 0.78, 7.663], [6.665, 5.918, 21.043], [2.89, 8.755, 17.906], [4.916, 7.031, 20.752], [6.345, 7.927, 15.589], [6.664, 4.545, 22.515], [5.37, 3.917, 15.441], [1.418, 3.254, 22.143], [3.252, 5.948, 18.866], [3.167, 4.545, 22.514], [6.496, 0.352, 18.812], [8.416, 8.504, 22.139], [1.458, 4.678, 14.825], [1.419, 9.759, 20.557], [10.157, 0.745, 18.969], [8.692, 4.449, 18.422], [1.659, 5.547, 16.575], [3.165, 5.918, 21.041], [3.166, 9.795, 22.515], [10.166, 0.671, 21.039], [10.166, 4.547, 22.516], [3.166, 2.104, 22.57], [6.666, 7.354, 22.568], [5.156, 5.873, 18.012], [1.418, 4.509, 20.56], [8.593, 5.425, 14.841], [10.186, 5.886, 18.944], [7.351, 3.915, 14.826], [3.455, 3.973, 14.661], [6.453, 9.909, 15.272], [8.414, 4.509, 20.56], [8.416, 3.254, 22.143], [0.198, 8.938, 17.231], [10.166, 2.106, 22.567], [3.165, 7.354, 22.566], [4.916, 1.782, 20.753], [10.166, 7.357, 22.567], [0.12, 3.274, 15.09], [5.511, 5.965, 15.994], [2.02, 0.205, 14.102], [8.414, 9.759, 20.555], [10.161, 9.311, 14.68], [2.63, 3.266, 18.321], [8.252, 8.394, 16.566], [3.16, 0.701, 18.954], [8.416, 7.033, 20.752], [5.093, 3.963, 17.413], [6.898, 5.638, 18.911], [8.322, 0.846, 18.184], [5.506, 8.002, 17.596], [7.968, 2.685, 17.747], [1.405, 1.743, 18.365], [6.666, 0.668, 21.043], [1.308, 1.08, 16.524], [5.867, 1.948, 15.706], [10.165, 9.797, 22.509], [1.417, 8.504, 22.139], [4.916, 9.756, 20.558], [1.418, 1.786, 20.752], [0.833, 7.844, 13.764], [1.495, 4.874, 18.424], [4.917, 4.507, 20.558], [6.667, 2.104, 22.569], [6.667, 9.795, 22.514], [4.917, 8.502, 22.142], [0.03, 3.384, 18.331], [8.416, 1.785, 20.752], [3.166, 0.668, 21.044], [3.6, 4.454, 12.576], [1.416, 7.034, 20.751], [4.593, 9.693, 18.34], [10.165, 5.919, 21.044], [4.917, 3.253, 22.141], [2.211, 9.76, 16.249], [4.432, 2.916, 18.846], [5.457, 3.542, 12.991], [2.52, 7.205, 16.774], [2.559, 6.198, 13.688], [0.23, 1.261, 14.765], [5.69, 1.849, 9.254], [4.221, 0.002, 16.448], [1.254, 8.804, 18.888], [2.109, 8.147, 15.216], [8.758, 5.526, 16.762], [10.482, 6.112, 14.306], [7.729, 2.325, 15.764], [9.384, 7.229, 17.672]]}, "structure_after_r2SCAN": {"cell_angstrom": [10.5, 10.5, 28.0], "elements": "O O Si O O O O O O Si Si Si Si O O Si O Si O O O Si Si O O Si O O Si O O O O Si O Si Si O O Si O O O O O O O O Si O O O Si O O O O Si Si Si Si O Si Si O O O O O Si O O Hf O O Hf O Hf Hf O O O Hf Hf O O Hf O Hf O Hf O O O Hf O Hf O O O O O Hf O O O O O O O O O O O O O O O O Hf O O Hf Hf O O O Hf O O Hf Hf O O O Hf O O Hf Hf O Hf Hf Hf Sc Li O Li O Sc Li O Li O O O Li Li", "tags": "11001001010010001110111011101010100111100110100101100101011000010011101021212121212121112222221211111221222211121111211111121122221122221221212211111111111111", "positions_angstrom": [[1.197, 2.566, 10.502], [4.275, 8.602, 10.03], [0.344, 5.976, 6.357], [9.718, 9.804, 5.546], [3.702, 4.309, 10.493], [4.152, 6.838, 8.044], [7.251, 0.693, 5.43], [7.584, 4.839, 11.816], [0.529, 8.757, 7.664], [8.131, 0.933, 10.903], [0.458, 9.596, 9.036], [3.5, 6.407, 6.617], [9.559, 9.339, 16.111], [6.832, 5.11, 6.907], [0.654, 3.058, 8.089], [5.507, 4.121, 6.776], [6.952, 0.339, 9.813], [9.042, 8.622, 11.182], [8.226, 5.521, 9.331], [6.113, 8.684, 8.05], [0.156, 1.743, 12.771], [5.109, 4.368, 9.781], [7.372, 5.976, 10.629], [4.323, 5.068, 6.16], [1.454, 4.21, 12.574], [3.216, 0.73, 13.036], [4.742, 8.082, 14.227], [5.189, 3.599, 8.284], [0.228, 2.058, 9.357], [5.562, 2.706, 5.904], [10.252, 8.072, 12.036], [8.28, 10.356, 7.633], [7.565, 2.009, 11.998], [6.818, 10.139, 8.316], [4.544, 0.043, 5.514], [1.257, 2.663, 12.116], [3.841, 7.233, 13.249], [9.096, 0.47, 16.215], [9.581, 9.071, 9.7], [5.759, 1.071, 6.067], [3.595, 9.379, 7.664], [2.8, 8.163, 12.248], [6.091, 3.231, 10.454], [9.48, 6.137, 7.287], [4.692, 6.165, 12.391], [8.721, 3.647, 7.637], [3.735, 7.748, 5.655], [1.696, 9.177, 10.006], [0.486, 8.895, 6.03], [9.223, 1.757, 9.981], [7.842, 7.483, 11.012], [1.92, 6.02, 6.835], [4.563, 8.34, 8.468], [4.643, 0.709, 13.74], [1.916, 9.595, 5.586], [5.868, 5.798, 9.974], [0.292, 7.362, 5.461], [3.01, 9.116, 10.932], [5.376, 0.524, 15.185], [8.717, 0.44, 6.162], [3.476, 9.358, 6.036], [0.119, 4.393, 5.878], [10.071, 3.192, 6.873], [6.728, 3.412, 11.97], [9.642, 1.796, 6.16], [0.574, 0.648, 8.66], [3.37, 0.045, 11.55], [2.828, 2.245, 12.521], [7.595, 6.981, 14.256], [8.234, 5.179, 7.774], [8.502, 10.084, 11.713], [5.866, 0.78, 7.663], [6.747, 5.932, 20.937], [2.965, 8.783, 17.818], [4.998, 7.045, 20.646], [6.398, 7.971, 15.501], [6.745, 4.558, 22.409], [5.42, 3.946, 15.351], [1.499, 3.268, 22.037], [3.327, 5.967, 18.749], [3.248, 4.559, 22.408], [6.567, 0.369, 18.696], [8.498, 8.518, 22.032], [1.482, 4.683, 14.782], [1.5, 9.773, 20.45], [10.237, 0.764, 18.864], [8.76, 4.481, 18.323], [1.673, 5.596, 16.49], [3.246, 5.932, 20.934], [3.247, 9.808, 22.409], [10.248, 0.685, 20.933], [10.248, 4.561, 22.409], [3.248, 2.118, 22.463], [6.748, 7.368, 22.462], [5.235, 5.898, 17.915], [1.499, 4.522, 20.453], [8.617, 5.461, 14.738], [10.252, 5.912, 18.836], [7.396, 3.933, 14.688], [3.478, 3.999, 14.616], [6.537, 9.937, 15.095], [8.496, 4.523, 20.454], [8.498, 3.268, 22.036], [0.247, 8.948, 17.137], [10.248, 2.12, 22.461], [3.247, 7.367, 22.459], [4.998, 1.796, 20.646], [10.248, 7.371, 22.46], [0.192, 3.246, 15.048], [5.566, 5.985, 15.887], [2.07, 0.198, 14.028], [8.496, 9.772, 20.449], [10.197, 9.318, 14.598], [2.702, 3.291, 18.17], [8.291, 8.423, 16.482], [3.251, 0.73, 18.838], [8.497, 7.047, 20.645], [5.184, 3.991, 17.318], [6.98, 5.664, 18.8], [8.399, 0.884, 18.103], [5.571, 8.024, 17.496], [8.048, 2.714, 17.649], [1.482, 1.77, 18.273], [6.747, 0.682, 20.936], [1.389, 1.068, 16.445], [5.919, 1.971, 15.609], [10.247, 9.811, 22.402], [1.499, 8.518, 22.033], [4.997, 9.77, 20.452], [1.499, 1.799, 20.646], [0.858, 7.845, 13.708], [1.566, 4.892, 18.332], [4.999, 4.52, 20.451], [6.748, 2.118, 22.462], [6.748, 9.809, 22.408], [4.998, 8.516, 22.035], [0.104, 3.406, 18.24], [8.497, 1.799, 20.645], [3.247, 0.682, 20.937], [3.596, 4.484, 12.539], [1.497, 7.048, 20.644], [4.681, 9.725, 18.257], [10.247, 5.933, 20.937], [4.999, 3.267, 22.035], [2.309, 9.768, 16.162], [4.5, 2.899, 18.71], [5.453, 3.567, 12.938], [2.588, 7.215, 16.717], [2.584, 6.201, 13.607], [0.274, 1.246, 14.73], [5.653, 1.832, 9.289], [4.322, -0.003, 16.337], [1.314, 8.819, 18.785], [2.144, 8.142, 15.137], [8.789, 5.552, 16.648], [10.516, 6.103, 14.228], [7.778, 2.348, 15.66], [9.442, 7.238, 17.578]]}, "run_times": ["melt and quench of 2 cells with the learned potential PET-MAD, 64 runs (158 atoms): 2,094 to 6,253 s each on 4 vCPUs (AMD EPYC, Intel Xeon).", "r²SCAN relaxation, 127 runs (158 atoms): 86 to 1,004 s each on 16 vCPUs (AMD EPYC, Intel Xeon).", "HSE06 single point, 4 runs (158 atoms): 359 to 595 s each on 16 vCPUs (AMD EPYC, Intel Xeon)."]}